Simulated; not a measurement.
{"formula": "Ti3Co2Au", "space_group": "P4/mmm", "property": "magnetocrystalline anisotropy and orbital moments", "method": {"name": "r²SCAN with spin–orbit coupling, in the projected form, by second variation, summed by tetrahedra", "program": "dft", "known_error": "On 20 ferromagnetic metals in our tests, given their measured structures and orders, it had the measured easy direction for 16 and the anisotropy constant within a factor of two for 10, but another order can reverse its sign. r²SCAN has no unique form for spins that can tilt. On 60 random magnets with small cells, in the DFT code but with smearing, older PAW data and coarser k-meshes, the spin–orbit part in its multicollinear form, which we trust less, differed from the projected form's by a median of 21%, and had the other sign for 6. In the projected form, second variation came within 10% of self-consistent runs for 56 of the 58 of those that had both."}, "notes": ["The anisotropy field is 2K/M, the magnetic hardness is √(K/μ₀M²), and the bound on the energy product is for a coercivity as large as that field.", "With so heavy an element, second variation can be a third off a self-consistent result.", "The anisotropy is for 0 K, and includes the dipolar energy. We haven't tested the orbital moments against measurements.", "An element's sites are numbered as they come in the structure.", "The remaining notes are on the crystal's structure and ground state.", "r²SCAN puts the magnetic metals Cr, Fe and Co too low in energy beside many of their compounds, so one that has been made can seem unstable, most of all where that element is among its competing phases.", "r²SCAN can give a metal moments that are too large, or that the real one lacks, and can choose the wrong order."], "caution": "The crystal's structure or ground state is in some doubt; see the notes after the results.", "values": {"anisotropy_constant_MJ_per_m3": 1.09, "anisotropy_energy_meV_per_magnetic_atom": 0.3, "easy_axis": "c", "direction_is_clear_of_the_k_point_error": true, "anisotropy_field_T": 7.9, "magnetic_hardness_parameter": 3.37, "bound_on_the_energy_product_kJ_per_m3": 24, "spin_magnetisation_T": 0.35, "orbital_moments_μB": {"spins along c": {"Ti1": -0.011, "Ti2": 0.002, "Co": 0.046, "Au": 0.007}, "spins along a": {"Ti1": -0.011, "Ti2": 0.003, "Co": 0.044, "Au": -0.012}}}, "structure": {"cell": {"a": 2.949, "c": 10.018}, "sites": [["Ti", "1a", 0, 0, 0], ["Ti", "2g", 0, 0, 0.3036], ["Co", "2h", 0.5, 0.5, 0.1479], ["Au", "1d", 0.5, 0.5, 0.5]], "relaxed_in": "r²SCAN", "starting_structure": "a calculated one from the Alexandria database"}, "ground_state": {"method": "r²SCAN", "program": "dft", "energy_above_hull_meV_per_atom": 57, "magnetic_order": "ferromagnetic", "kind_of_order_is_decided_in_this_method": false}, "notes_on_the_results": {"notes": ["Spin–orbit coupling is added to the collinear state by second variation. In r²SCAN the spin moments within atomic spheres are Ti1 −0.31, Ti2 0.19, Co 1.38 μB. The magnetic atoms are taken to be those of Co.", "The easy axis is c. Spins at right angles to it, along a, cost 0.297 meV per magnetic atom more, so K = 1.09 MJ/m³, to within about 0.07 from the k-points and how they are summed.", "In meV per magnetic atom, the energy along a less that along c is made of +0.279 from spin–orbit coupling in second variation with smearing, +0.022 from removing the smearing and −0.005 from the dipolar fields between the atoms (without a sample's shape). Half the change in each element's spin–orbit energy is Ti −0.010, Co +0.027, Au +0.208. That splits what two elements cause together equally between them, and would add up to the first part if second order were exact.", "Orbital moments are means over a site's atoms, projected on orthogonalised (Löwdin) atomic orbitals, in second variation, and positive where parallel to the atom's spin.", "The dipolar part is summed over the spin density of the run without spin–orbit coupling. It leaves out each atom's field on itself, taking an atom to be all the points that lie nearest to it.", "In its projected form, r²SCAN sees the spin density only along the direction that is being tested, so a tilt of the spins away from that direction has no exchange field.", "The finest k-mesh has 13,122 points. The directions' energies are summed on it by tetrahedra, which have no smearing but converge more slowly with the k-mesh. The density, the spin and orbital moments and the elements' shares have a Gaussian smearing of 0.1 eV. The PAW data and the cutoff, of 561 eV, are the defaults of the DFT code.", "The remaining notes are on the crystal's structure and ground state.", "The magnetic order is undecided, since the lowest states are too close to rank with confidence."]}, "run_times": {"this_property": ["r²SCAN single point (6 atoms, 486 k-points, spin-polarised): 20 s on 4 vCPUs (Intel Xeon).", "NumPy and SciPy, dipolar sum over the spin density: 4 s on 4 vCPUs (Intel Xeon).", "r²SCAN single point with force-theorem magnetic anisotropy, continued from the converged state, 2 runs (6 atoms, 486 k-points, spin-polarised): 2.3 min (3,888-point k-mesh for the non-self-consistent bands) and 5.5 min (13,122-point k-mesh for the non-self-consistent bands) on 4 vCPUs (Intel Xeon).", "Together these used 33 vCPU-minutes."]}}